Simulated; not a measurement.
{"formula": "ScAuSn", "space_group": "P6_3mc", "property": "optical response and colour of a metal", "method": {"name": "r²SCAN", "program": "dft", "known_error": "In our tests on 21 metals, its reflectance near 633 nm missed the measured one by 4 percentage points in the median, but by 19 to 28 in copper, TiN and AuAl₂, and in an earlier test by 38 in VN."}, "notes": ["The spectrum is that of independent particles, without local fields or spin–orbit coupling. The free electrons' damping isn't calculated, but taken as 0.1 eV. The transitions between bands are smeared by 0.1 eV, and their lifetimes, which would smooth peaks and dips, are left out.", "A reflectance is a flat surface's at normal incidence, and the colour is that of its mirror reflection in daylight. They and ε are means over polarisations. The film is free-standing and has that mean ε, and the sunlight is AM1.5G. The sphere is far smaller than the wavelength, and a value for a range is a mean over photon energy.", "r²SCAN puts the filled d bands of Au too high, so any transitions from them begin too low, in a true metal by some tenths of an eV.", "The lowest plasmon is taken as the first energy at which ε₁ rises through zero with an ε₂ under 2, or under 5 if that zero is sharp. The strongest peak of energy loss can lie far higher. Over 8 eV ε₁ often grazes zero, so the plasmon can be many eV wide, and another zero could have counted. Its energy hasn't been tested against measurement."], "structure": {"cell": {"a": 4.543, "c": 7.205}, "sites": [["Sc", "2a", 0, 0, 0], ["Au", "2b", "1/3", "2/3", 0.157], ["Sn", "2b", "1/3", "2/3", 0.7695]], "relaxed_in": "r²SCAN", "starting_structure": "a calculated one from the Open Quantum Materials Database"}, "values": {"unscreened_plasma_energy_of_free_electrons_eV": 1.51, "least_unscreened_plasma_energy_over_polarisations_eV": 1.06, "polarisation_of_plasmon_and_onset": "across c", "lowest_plasmon_eV": 13.05, "interband_onset_eV": null, "reflectance_percent": {"450 nm": 52, "550 nm": 56, "633 nm": 51, "650 nm": 51}, "permittivity_at_633_nm": {"ε1": 16, "ε2": 24}, "interband_ε2": {"0.5 eV": 2.8, "0.75 eV": 11, "1 eV": 22, "1.25 eV": 17, "1.5 eV": 21, "2 eV": 24, "3 eV": 17, "5 eV": 8.0}, "colour_CIELAB": {"L*": 79, "a*": -3, "b*": 2, "C*": 4}, "sunlight_absorbed_by_an_opaque_piece_percent": 49, "daylight_through_a_10_nm_film_percent": 16, "width_of_hyperbolic_range_eV": 0.0, "absorption_of_a_small_sphere_in_water_um2_per_um3": {"400 to 700 nm": 11, "700 to 1350 nm": 2.9}, "mean_interband_ε2_from_800_to_2500_nm": 16}, "ground_state": {"method": "r²SCAN", "program": "dft", "energy_above_hull_meV_per_atom": 95, "magnetic_order": "none"}, "notes_on_the_results": {"notes": ["The free electrons' plasma energy is 1.51 eV (1.7 across c and 1.1 along c). The plasmon is given for light polarised across c, where the crystal conducts best. That polarisation's ε₁ first rises through zero at 0.31 eV, but with an ε₂ of 10 that is too damped to count as a plasmon. The lowest zero that is sharp, or has little loss, is the plasmon at 13.05 eV.", "Up to 8 eV, the mean ε₂ of the transitions between bands has local peaks of 29 at 2.2 eV and 16 at 4.1 eV. For light polarised across c, the ε₂ of the transitions between bands is already over 1 at 0.3 eV, the lowest energy that is looked at, so no onset is given. A clear window, in which it stays under 1 just above the plasmon, is looked for only where the plasmon lies under 5 eV.", "At 633 nm, depending on the polarisation, it reflects 49% across c and 56% along c, a contrast of 7 points.", "The absorption of a small sphere of it in water has no strong, clear peak between 0.5 and 5 eV, but rises to 66 μm² per μm³ by 5 eV. The sphere's plasmon needs ε₁ near −3.5 and a small ε₂.", "From 2.26 eV to 4.08 eV, ε₁ is negative for one polarisation and positive for another, and that is the widest of several such stretches. But to count as hyperbolic it has to be larger in size than ε₂ in both, and no such range is 0.05 eV wide. Within that stretch it comes nearest at 2.59 eV, where ε is 5.7 + 22i across c and −5.3 + 20i along c.", "The remaining notes are on the crystal's structure and ground state.", "The crystal lies 95 meV per atom above another structure of this formula, a measured one (COD 1510293) in space group F-43m."]}, "run_times": {"this_property": ["r²SCAN single point with independent-particle optics (6 atoms, 600 k-points, 93 bands, k·p interpolation between the k-points): 69 s on 4 vCPUs (Intel Xeon)."]}}